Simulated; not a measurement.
{"formula": "AlPSe4", "space_group": "P222", "property": "effective masses", "method": {"name": "r²SCAN+rVV10 without spin–orbit coupling or phonons, as the bare bands' conductivity masses, averaged over each edge's carriers at 300 K", "program": "The DFT code and BoltzTraP2 26.3.1", "known_error": "In our tests against HSE06 with spin–orbit coupling, r²SCAN's mean masses were 8% off for the electrons of 12 semiconductors and 13% off for the holes of nine, which were mostly too light."}, "notes": ["A carrier's mass is the harmonic mean over directions.", "The distance to the next band is the least at one k-point, among the states within 0.1 eV of the edge.", "Coordinates of k are in the reciprocal axes of the conventional cell.", "The remaining notes are on the crystal's structure and ground state.", "The gap in r²SCAN+rVV10 is typically 20 to 30% too narrow, by our tests."], "caution": "The crystal's structure or ground state is in some doubt; see the notes after the results.", "values": {"electron_mass_mₑ": 1.9, "electron_masses_by_direction_mₑ": {"along a": 1.1, "along c": 2.6, "along b": 3.2}, "electron_density_of_states_mass_mₑ": 4.5, "effective_density_of_conduction_states_at_300_K_per_cm3": 2.4e+20, "conduction_bottom_at": "Γ", "distance_to_the_next_conduction_band_eV": 0.1, "hole_mass_mₑ": 1.5, "hole_masses_by_direction_mₑ": {"along a": 0.87, "along b": 2.0, "along c": 2.7}, "hole_density_of_states_mass_mₑ": 1.5, "effective_density_of_valence_states_at_300_K_per_cm3": 4.4e+19, "valence_top_at": "zone-boundary point k = (0.5, 0, 0)", "distance_to_the_next_valence_band_eV": 0.48}, "structure": {"cell": {"a": 5.997, "b": 5.991, "c": 9.444}, "sites": [["Al", "1a", 0, 0, 0], ["Al", "1f", 0.5, 0, 0.5], ["P", "1b", 0.5, 0, 0], ["P", "1h", 0.5, 0.5, 0.5], ["Se", "4u", 0.2697, 0.2148, 0.8743], ["Se", "4u", 0.2806, 0.2711, 0.3775]], "relaxed_in": "r²SCAN+rVV10", "starting_structure": "a calculated one from the Alexandria database"}, "ground_state": {"method": "r²SCAN+rVV10", "program": "dft", "energy_above_hull_meV_per_atom": 31, "magnetic_order": "none"}, "notes_on_the_results": {"notes": ["The remaining notes are on the crystal's structure and ground state.", "The crystal lies 31 meV per atom above another structure of this formula, one built by analogy with a form of AlPS₄, in space group P-42c."]}, "run_times": {"this_property": ["r²SCAN+rVV10 single point with band energies, 5 runs (12 atoms, 36 k-points): from 11 s (bands at 36 k-points) to 50 s (bands at 320 k-points) on 16 vCPUs (Intel Xeon), summing to 2.7 min.", "r²SCAN+rVV10 single point with band energies (12 atoms, 36 k-points, bands at 4 k-points): 24 s on 4 vCPUs (Intel Xeon).", "BoltzTraP2, band interpolation and Boltzmann transport (12 atoms, 4 bands, 482 irreducible k-points): 11 s on 4 vCPUs (AMD EPYC).", "Together these used 46 vCPU-minutes."]}}